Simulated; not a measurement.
{"formula": "Sr4Sn2N", "space_group": "I4_1/amd", "property": "electric field gradients and quadrupole couplings", "method": {"name": "r²SCAN", "program": "dft", "known_error": "In our tests on 74 crystals, none a known magnet or with a U, 83 quadrupole couplings lay typically 10% from the measured ones, but small ones can be far off, and in four salts with nearly degenerate d orbitals Fe's Mössbauer splittings were mostly 1.6 to 3 times too large."}, "notes": ["The gradients are for atoms at rest. Vzz is the tensor's principal value of largest size. A coupling is the size of eQVzz/h, for the isotope's tabulated quadrupole moment Q (Stone, IAEA, INDC(NDS)-0833, 2021). A site's number counts its element's sites in the structure's order.", "Spin–orbit coupling is left out, which can move the gradients at and beside Sn. In our tests it moved some heavy elements' by next to nothing, and Bi's in Bi₂Se₃ by over half.", "The gradients are those of the magnetic state, whose order, uneven filling of the orbitals or slight distortion can give a site a gradient or an asymmetry that the structure's symmetry forbids. Where it makes a site's atoms differ, the largest is given. An NQR line leaves out the hyperfine field of that order, which would split it."], "caution": "Some of these results are doubtful; see the notes after them.", "values": {"sites": {"Sr1": {"Vzz_1e21_V_per_m2": -18.7, "asymmetry": 0.08, "isotope": "87Sr", "quadrupole_coupling_size_MHz": 138, "highest_NQR_line_MHz": 23.0}, "Sr2": {"Vzz_1e21_V_per_m2": -8.37, "asymmetry": 0.5, "isotope": "87Sr", "quadrupole_coupling_size_MHz": 61.8, "highest_NQR_line_MHz": 10.1}, "Sn": {"Vzz_1e21_V_per_m2": -25.3, "asymmetry": 0.03}, "N": {"Vzz_1e21_V_per_m2": -0.27, "asymmetry": 0.0, "Vzz_axis": "along c (towards a neighbouring Sr)", "isotope": "14N", "quadrupole_coupling_size_MHz": 0.135, "highest_NQR_line_MHz": 0.101}}}, "structure": {"origin_choice": 2, "cell": {"a": 5.228, "c": 30.198}, "sites": [["Sr", "8e", 0, 0.25, 0.1238], ["Sr", "8e", 0, 0.25, 0.7916], ["Sn", "8e", 0, 0.25, 0.2878], ["N", "4a", 0, 0.75, 0.125]], "relaxed_in": "r²SCAN", "starting_structure": "a calculated one, made by putting other elements into a structure from the Materials Project or the Crystallography Open Database and relaxing it with the learned potential PET-OMat"}, "ground_state": {"method": "r²SCAN", "program": "dft", "energy_above_hull_meV_per_atom": 81, "magnetic_order": "ferromagnetic", "kind_of_order_is_decided_in_this_method": false}, "notes_on_the_results": {"notes": ["By Löwdin's projections, N's p orbital along the axis of Vzz holds 1.41 electrons, and the two across it 1.41 each on average. These counts move charge from anions to cations, so they compare only between sites with like neighbours, and to about 0.03 electron. In our tests an imbalance of under 0.2 electron followed the gradient poorly.", "At Sr1, Sr2 and Sn, a coarser mesh of k-points may change the gradient by up to a quarter, or by 0.04 × 10²¹ V/m² where it is small.", "The remaining notes are on the crystal's structure and ground state.", "The magnetic order is undecided, since a rougher run with opposed spins, which are slight within the atomic spheres, ended near or below parallel spins and wasn't followed up. DFT often gives a metal weak moments that the real one lacks, so this one's may not be real."]}, "run_times": {"this_property": ["r²SCAN single point with electric field gradients, 2 runs (14 atoms, spin-polarised): 40 s (256 k-points) and 53 s (576 k-points) on 16 vCPUs (AMD EPYC).", "r²SCAN single point (14 atoms, 256 k-points, spin-polarised): 45 s on 16 vCPUs (AMD EPYC).", "Together these used 37 vCPU-minutes."]}}